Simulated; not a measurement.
{"formula": "Cd3SeS2", "space_group": "Fdd2", "property": "lattice thermal conductivity", "of": {"temperature_K": 300}, "method": {"name": "the phonons' Boltzmann equation with three-phonon, four-phonon and isotope scattering, and wave-like tunnelling between branches, on forces from r²SCAN+rVV10", "program": "The DFT code, phono3py 4.13 and FourPhonon 1.3, with our own scripts for the force constants", "known_error": "In our test of r²SCAN near 300 K on 44 crystals that are bonded in three dimensions, it lay typically 13% above single crystals' measured values and 50% above polycrystals', and one in ten was off by a factor of 2."}, "notes": ["Se and S are ordered here on sites with like surroundings, over which a real sample may mix them at random. The conductivity is the ordered model's. Scattering by disorder is left out, so the disordered alloy's may be several times lower, above all where it mixes unlike masses.", "The conductivity is a mean over directions, for the perfect lattice as it is at 0 K, whether or not that survives to this temperature.", "The force constants were fitted to the forces in 70 randomly displaced supercells, with Born charges found by perturbation theory with r²SCAN.", "The strongest bonds set the cubic forces' share, which says little of a loosely held atom.", "The carriers' medians are weighted by the heat that each mode carries, and that of the free path needn't be the product of the other two. These medians follow whichever modes still carry the heat, so more scattering can raise them.", "Branches are counted from the lowest at each wavevector.", "The phonons' mesh has 300 wavevectors, and a listed mode's share of the heat is that of all its equivalent wavevectors together. The modes nearest Γ also stand for the longer waves that the mesh misses, so their shares, and those of the lowest frequencies, depend on the mesh. The four-phonon rates are sampled at random, so the lifetime and share of a mode that is scattered mostly that way can be far off.", "Tunnelling between branches is in the conductivity, and is left out of the shares of the heat and of the medians.", "This cell is nearly made up of copies of a smaller one, whose branches it folds together, so tunnelling's share isn't settled. In our test, on structures that a learned potential relaxed and with its forces, practically pure MgO, Si and AlN in cells of 16 to 64 atoms got 11 to 25% less conductivity than in their own cells, and up to 22% of it counted as tunnelling, against under 1%.", "An element's sites are numbered in the order in which the structure lists them.", "Wavevectors q are in the reciprocal axes of the conventional cell.", "The remaining notes are on the crystal's structure and ground state.", "The gap in r²SCAN+rVV10 is typically 20 to 30% too narrow, by our tests."], "caution": "Some of these results are doubtful; see the notes after them.", "values": {"conductivity_W_per_m_K": 4.2, "conductivity_by_axis_W_per_m_K": {"a": 4.2, "b": 4.1, "c": 4.4}, "isotopically_pure_conductivity_W_per_m_K": 4.3, "conductivity_in_100_nm_grains_W_per_m_K": 2.2, "conductivity_by_axis_within_one_100_nm_grain_W_per_m_K": {"a": 2.3, "b": 2.0, "c": 2.3}, "frequency_below_which_heat_is_carried_in_100_nm_grains_cm-1": {"50%": 34, "90%": 94}, "percent_of_heat_by_the_lowest_three_branches_in_100_nm_grains": 49, "lattice_thermal_diffusivity_mm2_per_s": 2.8, "isochoric_heat_capacity_MJ_per_m3_K": 1.49, "heat_carriers": {"median_free_path_nm": 110, "median_speed_km_per_s": 1.8, "median_lifetime_ps": 60, "percent_of_heat_capacity_that_carries_half_the_heat": 0.67}, "frequency_below_which_heat_is_carried_cm-1": {"50%": 28, "90%": 66}, "percent_of_heat_by_frequency_cm-1": {"0 to 20": 27, "20 to 30": 30, "30 to 40": 23, "40 to 50": 5, "50 to 60": 4, "60 to 70": 3, "70 to 80": 2, "80 to 90": 1, "90 to 100": 1, "over 100": 4}, "percent_of_heat_by_branch": {"1": 23, "2": 30, "3": 15, "4": 9, "5": 1, "6": 1, "7 to 72": 21}, "modes_that_carry_the_most_heat": [{"branch": 3, "at": "q = (0, 1/3, 0)", "equivalent_wavevectors": 2, "frequency_cm-1": 17, "speed_km_per_s": 3.8, "lifetime_ps": 240, "percent_of_heat": 4.4}, {"branch": 2, "at": "q = (1/5, 1/3, 1/5)", "equivalent_wavevectors": 8, "frequency_cm-1": 21, "speed_km_per_s": 2.5, "lifetime_ps": 100, "percent_of_heat": 4.3}, {"branch": 2, "at": "q = (1/5, 1/3, 0)", "equivalent_wavevectors": 4, "frequency_cm-1": 19, "speed_km_per_s": 2.1, "lifetime_ps": 160, "percent_of_heat": 2.9}, {"branch": 2, "at": "q = (0, 1/3, 0)", "equivalent_wavevectors": 2, "frequency_cm-1": 11, "speed_km_per_s": 2.5, "lifetime_ps": 320, "percent_of_heat": 2.5}, {"branch": 3, "at": "q = (0, 0, 1/5)", "equivalent_wavevectors": 2, "frequency_cm-1": 21, "speed_km_per_s": 3.7, "lifetime_ps": 100, "percent_of_heat": 2.5}, {"branch": 4, "at": "q = (0, 1/3, 1/5)", "equivalent_wavevectors": 4, "frequency_cm-1": 30, "speed_km_per_s": 3.7, "lifetime_ps": 58, "percent_of_heat": 2.4}, {"branch": 3, "at": "q = (1/5, 0, 0)", "equivalent_wavevectors": 2, "frequency_cm-1": 31, "speed_km_per_s": 3.7, "lifetime_ps": 61, "percent_of_heat": 2.3}, {"branch": 1, "at": "q = (1/5, 1/3, 1/5)", "equivalent_wavevectors": 8, "frequency_cm-1": 15, "speed_km_per_s": 1.9, "lifetime_ps": 94, "percent_of_heat": 2.2}], "heat_capacity_weighted_anharmonic_linewidth_percent_of_frequency": 1.8, "cubic_forces_at_classical_thermal_displacements_percent_of_harmonic": 23, "four_phonon_percent_of_heat_carrying_phonons_scattering": 32, "tunnelling_percent_of_conductivity": null}, "structure": {"cell": {"a": 8.391, "b": 25.18, "c": 11.857}, "sites": [["Cd", "16b", 0.0003, 0.2462, 0], ["Cd", "16b", 0.007, 0.0815, 0.5045], ["Cd", "16b", 0.0073, 0.4174, 0.5066], ["Se", "16b", 0.0007, 0.3317, 0.1283], ["S", "8a", 0, 0, 0.1292], ["S", "8a", 0, 0, 0.6293], ["S", "16b", 0.0004, 0.1656, 0.1284]], "relaxed_in": "r²SCAN+rVV10", "starting_structure": "a calculated one from the Alexandria database"}, "ground_state": {"method": "r²SCAN+rVV10", "program": "dft", "energy_above_hull_meV_per_atom": 5, "magnetic_order": "none"}, "notes_on_the_results": {"notes": ["The conductivity would be 65% higher without four-phonon scattering, and 3% higher in the relaxation-time approximation. The rise without four-phonon scattering is more than those collisions' share suggests, partly since it rests on modes with little other scattering, which are sampled coarsely.", "Our own correction for the longest sound waves, which phono3py's mesh samples poorly, gives 12% of the conductivity.", "The grains' walls are taken to scatter every phonon. The conductivity in grains includes 0.28 W/(m K) of tunnelling, which was calculated again with the walls' scattering added to the modes' widths. The values by axis within one grain include tunnelling.", "Tunnelling isn't calculated again for the mean values without four-phonon scattering and with one isotope of each element, but is held at 0.28 W/(m K).", "By the fitted force constants, the lowest optical mode at Γ is 30 cm⁻¹, moving the atoms mostly along a, with 69% of its kinetic energy on Cd (38% on Cd2 and 31% on Cd3) and 24% on Se; and the lowest mode of the waves that double the cell, at the zone-boundary point q = (0, 1, 0), is 17 cm⁻¹, moving the atoms mostly along a, with 71% of its kinetic energy on Cd (25% on Cd2 and 23% on Cd3), 16% on Se and 12% on S. Under 40 cm⁻¹ the fit can be off by tens of cm⁻¹, and can hide a weak instability. A mode can be low because its atoms are heavy, so these shares needn't show which atom is held most loosely.", "A separate calculation of its harmonic spectrum, by frozen waves, found no imaginary mode at its own wavevectors."]}, "run_times": {"this_property": ["Drawing of randomly displaced supercells: 2 s on 4 vCPUs (Intel Xeon).", "r²SCAN+rVV10 single point, 7 runs: from 4 s (72 atoms, 12 k-points) to 5 s (120 atoms, 2×2×2 k-mesh) on one H100 GPU, summing to 33 s.", "r²SCAN+rVV10 single point, 66 runs: from 45 s (72 atoms, 4 k-points) to 9.4 min (120 atoms, 4 k-points) on 4 vCPUs, summing to 3.0 h.", "r²SCAN+rVV10 single point (120 atoms, 6 k-points): 1.9 min on 16 vCPUs (Intel Xeon Platinum 8488C).", "r²SCAN DFPT permittivity and Born charges with their ground state (24 atoms, 48 k-points, 160-point k-mesh for the density and further k-points of its own for the field's response): 4.7 min on 16 vCPUs (AMD EPYC).", "phono3py and FourPhonon, phonon Boltzmann transport with three-phonon scattering and randomly sampled four-phonon processes, after a fit of force constants to given forces (24 atoms, 300 three-phonon q-points): 8.0 min on 16 vCPUs (AMD EPYC).", "Together these used 16 vCPU-hours and 33 s of an H100."]}}